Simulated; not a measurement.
{"formula": "AuInS", "space_group": "P2_1/c", "property": "phonon spectrum", "method": {"name": "harmonic phonons by finite displacements in r²SCAN", "program": "The DFT code for the forces and phonopy 4.13 for the interpolation, with our own scripts for the force constants and sums", "known_error": "In our tests of r²SCAN on insulators without moments, the highest optical frequency at Γ, without any longitudinal shift, was typically 1.3% from the measured one (91 crystals) and the entropy at 298 K 1.2% (62), with nine in ten within about 6 and 4%, but one soft polar mode was 30% too low."}, "notes": ["The force constants are from frozen waves at 8 distinct wavevectors, on a superlattice that is at least 12 Å across.", "The LO–TO splitting is from Born charges and ε∞ found by perturbation theory with r²SCAN.", "The optical frequencies at Γ are without the shift of the longitudinal modes.", "The sums over the modes are given whether or not the crystal survives to each temperature, and leave out anharmonicity and thermal expansion.", "An instability between the calculated wavevectors could be missed, as could a weak one to a uniform strain.", "The Debye temperature is that of a Debye spectrum with the same mean frequency, and can lie far from the usual one, which rests on the sound waves.", "The dispersion's lines are in the reciprocal axes of the conventional cell, and run from Γ up to the wave that doubles the primitive cell. A point with * is interpolated, which is least sure for the lowest branches, and can make a real mode imaginary. At ζ = 0 the longitudinal modes have their shift for that direction.", "Wavevectors q are in the reciprocal axes of the conventional cell.", "The values leave out spin–orbit coupling.", "The remaining notes are on the crystal's structure and ground state.", "The gap in r²SCAN is typically 20 to 30% too narrow, by our tests."], "structure": {"cell": {"a": 6.608, "b": 6.419, "c": 7.206, "beta": 114.58}, "sites": [["Au", "4e", 0.2342, 0.2417, 0.2561], ["In", "4e", 0.3674, 0.6139, 0.1963], ["S", "4e", 0.1397, 0.6263, 0.8017]], "relaxed_in": "r²SCAN", "starting_structure": "a calculated one from the Alexandria database"}, "values": {"has_imaginary_modes": false, "highest_frequency_cm-1": 310, "optical_frequencies_at_gamma_cm-1": [29, 35, 51, 58, 59, 72, 73, 76, 78, 78, 88, 88, 94, 148, 149, 151, 155, 172, 174, 200, 202, 216, 219, 238, 255, 261, 270, 272, 272, 280, 288, 291, 302], "highest_longitudinal_frequency_at_gamma_cm-1": 306, "frequencies_at_zone_boundary_cm-1": {"q = (0, 0, 1/2)": [25, 25, 28, 28, 44, 44, 57, 57, 70, 70, 77, 77, 84, 84, 94, 94, 150, 150, 152, 152, 174, 174, 200, 200, 230, 230, 242, 242, 268, 268, 277, 277, 282, 282, 297, 297], "q = (0, 1/2, 1/2)": [32, 32, 51, 51, 58, 58, 59, 59, 70, 70, 72, 72, 97, 97, 99, 99, 136, 136, 138, 138, 194, 194, 195, 195, 230, 230, 233, 233, 271, 271, 282, 282, 294, 294, 298, 298], "q = (1/2, 0, 0)": [33, 42, 42, 45, 49, 52, 58, 60, 65, 71, 77, 84, 88, 96, 110, 114, 134, 134, 136, 141, 179, 182, 198, 201, 214, 219, 237, 248, 256, 269, 285, 293, 294, 297, 301, 304], "q = (0, 1/2, 0)": [37, 37, 49, 49, 55, 55, 65, 65, 69, 69, 73, 73, 84, 84, 105, 105, 132, 132, 141, 141, 194, 194, 197, 197, 222, 222, 244, 244, 274, 274, 279, 279, 295, 295, 297, 297], "q = (1/2, 1/2, 0)": [40, 40, 48, 48, 55, 55, 58, 58, 64, 64, 79, 79, 106, 106, 110, 110, 128, 128, 134, 134, 187, 187, 189, 189, 224, 224, 245, 245, 276, 276, 285, 285, 298, 298, 309, 309], "q = (1/2, 0, 1/2)": [40, 40, 49, 49, 56, 56, 63, 63, 68, 68, 76, 76, 95, 95, 99, 99, 135, 135, 138, 138, 181, 181, 201, 201, 226, 226, 238, 238, 263, 263, 291, 291, 296, 296, 300, 300], "q = (1/2, 1/2, 1/2)": [42, 42, 46, 46, 57, 57, 58, 58, 71, 71, 72, 72, 106, 106, 110, 110, 130, 130, 131, 131, 188, 188, 189, 189, 234, 234, 235, 235, 279, 279, 285, 285, 297, 297, 307, 307]}, "dispersion_cm-1": {"(ζ, 0, 0)": {"ζ = 0": [0, 0, 0, 29, 35, 51, 58, 59, 72, 74, 76, 77, 77, 88, 88, 94, 148, 149, 151, 156, 172, 174, 200, 204, 216, 222, 238, 255, 261, 270, 272, 280, 288, 291, 297, 304], "ζ = 1/4*": [20, 28, 39, 48, 50, 52, 53, 58, 67, 71, 71, 76, 85, 87, 100, 105, 139, 143, 146, 148, 177, 178, 200, 201, 215, 220, 238, 251, 258, 270, 283, 284, 289, 293, 299, 305], "ζ = 1/2": [33, 42, 42, 45, 49, 52, 58, 60, 65, 71, 77, 84, 88, 96, 110, 114, 134, 134, 136, 141, 179, 182, 198, 201, 214, 219, 237, 248, 256, 269, 285, 293, 294, 297, 301, 304]}, "(0, ζ, 0)": {"ζ = 0": [0, 0, 0, 29, 35, 52, 58, 59, 72, 73, 76, 77, 78, 88, 88, 94, 149, 151, 151, 155, 174, 185, 200, 202, 216, 219, 245, 255, 270, 272, 272, 280, 282, 291, 291, 302], "ζ = 1/4*": [17, 31, 42, 48, 52, 54, 58, 59, 66, 71, 73, 76, 78, 82, 97, 100, 136, 143, 147, 150, 185, 190, 198, 201, 218, 220, 243, 251, 271, 274, 275, 280, 286, 292, 294, 302], "ζ = 1/2": [37, 37, 49, 49, 55, 55, 65, 65, 69, 69, 73, 73, 84, 84, 105, 105, 132, 132, 141, 141, 194, 194, 197, 197, 222, 222, 244, 244, 274, 274, 279, 279, 295, 295, 297, 297]}, "(0, 0, ζ)": {"ζ = 0": [0, 0, 0, 29, 35, 51, 58, 59, 72, 76, 77, 77, 77, 88, 93, 94, 148, 149, 151, 155, 172, 174, 200, 203, 216, 238, 244, 255, 261, 270, 272, 273, 280, 288, 291, 306], "ζ = 1/4*": [14, 15, 24, 30, 34, 52, 54, 61, 70, 74, 76, 78, 81, 87, 93, 94, 149, 150, 151, 155, 173, 174, 200, 202, 220, 237, 243, 248, 264, 270, 273, 276, 279, 287, 292, 303], "ζ = 1/2": [25, 25, 28, 28, 44, 44, 57, 57, 70, 70, 77, 77, 84, 84, 94, 94, 150, 150, 152, 152, 174, 174, 200, 200, 230, 230, 242, 242, 268, 268, 277, 277, 282, 282, 297, 297]}}, "density_of_states": {"bin_width_cm-1": 20, "percent_of_modes": [0, 5, 14, 14, 7, 5, 6, 5, 1, 9, 2, 7, 3, 6, 12, 4]}, "mean_frequency_cm-1": 156, "mean_frequency_by_element_cm-1": {"Au": 91, "In": 124, "S": 252}, "debye_temperature_of_the_mean_frequency_K": 299, "widest_gap_cm-1": 16, "branch_groups": [{"branches": 16, "range_cm-1": [0, 115], "kinetic_energy_percent": {"Au": 55, "In": 40}}, {"branches": 4, "range_cm-1": [126, 156], "kinetic_energy_percent": {"In": 47, "Au": 47}}, {"branches": 4, "range_cm-1": [172, 206], "kinetic_energy_percent": {"In": 70, "Au": 25}}, {"branches": 12, "range_cm-1": [214, 310], "kinetic_energy_percent": {"S": 90}}], "zero_point_energy_meV_per_atom": 29.0, "vibrational_free_energy_meV_per_atom": {"50 K": 28, "100 K": 22, "200 K": -2, "298 K": -37, "600 K": -186, "1000 K": -443}, "vibrational_entropy_J_per_K_mol_atoms": {"50 K": 6.7, "100 K": 15.7, "200 K": 29.2, "298 K": 38.3, "600 K": 55.2, "1000 K": 67.8}, "isochoric_heat_capacity_J_per_K_mol_atoms": {"50 K": 9.6, "100 K": 16.5, "200 K": 21.9, "298 K": 23.5, "600 K": 24.6, "1000 K": 24.8}, "isochoric_specific_heat_at_298_K_J_per_g_K": 0.205, "mean_on_site_force_constant_N_per_m": {"Au": 132, "In": 132, "S": 127}, "rms_displacement_along_one_axis_at_298_K_Å": {"Au": 0.108, "In": 0.11, "S": 0.103}, "rms_displacement_along_one_axis_at_0_K_Å": {"Au": 0.036, "In": 0.041, "S": 0.051}, "rms_displacement_by_axis_at_298_K_Å": {"Au": {"a": 0.089, "b": 0.094, "c": 0.13}, "In": {"a": 0.092, "b": 0.097, "c": 0.128}, "S": {"a": 0.088, "b": 0.091, "c": 0.121}}}, "ground_state": {"method": "r²SCAN", "program": "dft", "energy_above_hull_meV_per_atom": 42, "magnetic_order": "none"}, "notes_on_the_results": {"notes": ["The zone's boundary is listed only where a wave doubles the cell. The softest mode there has 64% of its kinetic energy on Au and 28% on In. Au moves furthest."]}, "run_times": {"this_property": ["r²SCAN single point (12 atoms, 128 k-points): 22 s on 4 vCPUs (AMD EPYC).", "r²SCAN single point, 81 runs: from 10 s (12 atoms, 128 k-points) to 54 s (24 atoms, 64 k-points) on 16 vCPUs, summing to 36 min.", "r²SCAN DFPT permittivity and Born charges with their ground state (12 atoms, 90 k-points, 7×7×7 k-mesh for the density and further k-points of its own for the field's response): 1.8 min on 16 vCPUs (AMD EPYC).", "phonopy, phonon spectrum and thermal properties from given force constants (12 atoms): 3 s on 4 vCPUs (AMD EPYC).", "phonopy, phonon density of states from given force constants (12 atoms): 2 s on 4 vCPUs (AMD EPYC).", "phonopy, phonon dispersion from given force constants (12 atoms): 2 s on 4 vCPUs (AMD EPYC).", "Together these used 10 vCPU-hours."]}}